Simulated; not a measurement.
{"formula": "SrCu2Zn2", "space_group": "C2/c", "property": "Bader charges", "method": {"name": "r²SCAN, with Bader's analysis of the density", "program": "our DFT code", "known_error": "In our tests on over 100 crystals, our DFT code's and VASP's mean charges of an element differed by 0.01 e in the median, and by about 0.3 e at most, in perchlorates, where our DFT code's match a calculation with all the electrons."}, "notes": ["A Bader charge is not an oxidation state: in a salt it's usually smaller, and in an alloy it also counts how the atoms share the space.", "Our own script averages the atoms' charges, and gives any maximum of the density on a bond between two like atoms of a non-metal or metalloid to those atoms.", "Electrons between the atoms, as in an electride, count as an atom's unless the density has a maximum there."], "structure": {"cell": {"a": 11.216, "b": 5.783, "c": 7.649, "beta": 128.13}, "sites": [["Sr", "4e", 0, 0.119, 0.25], ["Cu", "8f", 0.0771, 0.3916, 0.9635], ["Zn", "8f", 0.2027, 0.3468, 0.7871]], "relaxed_in": "r²SCAN", "starting_structure": "a calculated one from the Alexandria database"}, "values": {"mean_charges_e": {"Sr": 1.38, "Cu": -0.49, "Zn": -0.19}, "mean_basin_volumes_Å3": {"Sr": 20.0, "Cu": 18.0, "Zn": 20.8}}, "ground_state": {"method": "r²SCAN", "program": "our DFT code", "energy_above_hull_meV_per_atom": 54, "magnetic_order": "none"}, "run_times": {"this_property": ["Our DFT code, r²SCAN single point with Bader charges (10 atoms, 480 k-points): 18 s on 16 vCPUs (AMD EPYC)."]}}